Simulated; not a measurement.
{"formula": "Pd5Cu", "space_group": "Cmmm", "property": "magnetic moments under pressure", "method": {"name": "r²SCAN, from cells of slightly less and more volume with the shape and atoms relaxed, at 0 K", "program": "dft", "known_error": "In our tests of r²SCAN on three strongly magnetic metals, the net moment's fall with pressure was within 12% of the measured one in two of them, but three times too small in YFe₂, and in 29 crystals whose d ln m/d ln V was 1 or more, another meta-GGA found no magnetic order in half, and typically differed by a factor of two in the rest."}, "caution": "The crystal's structure or ground state is in some doubt; see the notes after the results.", "structure": {"cell": {"a": 3.847, "b": 11.648, "c": 3.858}, "sites": [["Pd", "2a", 0, 0, 0], ["Pd", "4i", 0, 0.3359, 0], ["Pd", "4j", 0, 0.1627, 0.5], ["Cu", "2c", 0.5, 0, 0.5]], "relaxed_in": "r²SCAN", "starting_structure": "a calculated one from the Alexandria database"}, "values": {"log_moment_slope_with_log_volume": 11.5, "hydrostatic_bulk_modulus_GPa": 179}, "ground_state": {"method": "r²SCAN", "program": "dft", "energy_above_hull_meV_per_atom": 0, "magnetic_order": "ferromagnetic", "kind_of_order_is_decided_in_this_method": false}, "notes_on_the_results": {"notes": ["With 2% less and more volume (steps of 0.02 in ln V), and the shape and atoms relaxed, in the same magnetic order, the pressure changes by +3.77 and −3.39 GPa, which is a bulk modulus of 179 GPa. Each 1% of volume changes a by 0.30%, b by 0.36% and c by 0.34%.", "The integral of the spin density's size, which is 0.13 μB per atom, changes by −26.49% when squeezed and by +19.33% when stretched, so d ln m/d ln V is 11.45. The net moment changes by −0.182 and +0.132 μB per formula unit.", "The remaining notes are on the crystal's structure and ground state.", "The magnetic order is undecided, since the lowest states are too close to rank with confidence. DFT often gives a metal weak moments that the real one lacks, so this one's may not be real."]}, "run_times": {"this_property": ["r²SCAN relaxation in a fixed cell, 8 runs (6 atoms, 972 k-points, spin-polarised): from 14 s (1 step) to 23 s (3 steps) on 16 vCPUs (AMD EPYC), summing to 2.3 min."]}}